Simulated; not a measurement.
{"formula": "Nb5Te4", "space_group": "I4/m", "property": "dilute substitutional solute", "of": {"solute": "Cu"}, "method": {"name": "r²SCAN supercell, relaxed in a fixed cell and corrected for its strain", "program": "dft", "known_error": "In pure non-magnetic metals, plain r²SCAN missed 22 measured heats of solution by 0.13 eV on average and up to 0.5, 32 changes of volume by 0.6 Å³ and up to 3.8, with transition metals' the worst, and 18 bindings with a vacancy by 0.07 eV and up to 0.2, and all three heats at saturation were 0.3 to 0.7 eV too high; no compound was checked."}, "notes": ["One atom of Cu took the place of one of Nb or Te in a supercell of 54 atoms that repeats every 10.4 Å, and the atoms were relaxed in the fixed cell. Each of three unlike sites was calculated.", "An element's sites are numbered in the order in which the structure lists them.", "The values leave out spin–orbit coupling.", "The remaining notes are on the crystal's structure and ground state.", "A real form can lie above another if it is made at high pressure or temperature. DFT can also misrank two forms, as r²SCAN puts rutile above anatase, and hcp Co above bcc."], "structure": {"cell": {"a": 10.377, "c": 3.709}, "sites": [["Nb", "2a", 0, 0, 0], ["Nb", "8h", 0.3131, 0.382, 0], ["Te", "8h", 0.0624, 0.2844, 0]], "relaxed_in": "r²SCAN", "starting_structure": "a measured one from the Crystallography Open Database"}, "values": {"replaces": "Nb", "site": ["Nb", "8h", 0.3131, 0.382, 0], "heat_of_solution_from_its_element_eV": 0.41, "chemical_potential_of_the_replaced_atom_for_that_heat_from_its_element_eV": 0.0, "heat_of_solution_at_saturation_eV": 0.44, "change_of_volume_Å3_per_solute_atom": 4.8}, "ground_state": {"method": "r²SCAN", "program": "dft", "energy_above_hull_meV_per_atom": 17, "magnetic_order": "none"}, "notes_on_the_results": {"notes": ["Its heat of solution on Nb2 is 0.41 eV, counted from fcc Cu (space group Fm-3m). That is for the growth of the host that favours the solute most, with a chemical potential, counted from the element at 0 K, of 0.00 eV for Nb, in equilibrium with elemental Nb. The heat would be 1.12 eV on Nb1 and 1.13 eV on Te, in the growth that favours each. At saturation the heat on Nb2 is 0.44 eV, with chemical potentials, counted from the elements at 0 K, of −0.03 eV for Cu and 0.00 eV for Nb, in equilibrium with elemental Nb and solid NbCu₂ (structure by analogy). That heat depends on how stable solid NbCu₂ really is, for which only a predicted structure was used. The higher the heat at saturation, the less dissolves.", "With the Cu on Nb2, relaxing moves the nearest atoms: 5 Te by 0.09 Å inwards on average; 4 Nb by between 0.05 Å inwards and 0.12 Å outwards. The Cu ends 0.62 Å off the site, and as nearest neighbours has 4 Nb at 2.63 to 2.81 Å and 4 Te at 2.77 to 2.80 Å. By the cell's stress and the host's bulk modulus, each atom of Cu would swell the crystal by 4.8 Å³, or 22% of a mean atom's volume. The Cu has next to no moment.", "On Nb1 the Cu would change the volume by +2.1 Å³, and has 9 Nb at 2.74 to 3.07 Å and 4 Te at 3.23 Å. On Te it would change the volume by −6.9 Å³, and has 6 Nb at 2.61 to 2.88 Å.", "No site between the atoms was calculated. Each cell was relaxed again after the Cu had been pushed 0.3 Å off its place, so that no symmetry could hold it. That lowered the cell's energy by 0.36 eV for the lone Cu on Nb1, and the results above are for that form. A lower form may still have been missed. Zero-point motion and the entropy of vibrations are left out.", "The remaining notes are on the crystal's structure and ground state.", "The crystal lies 17 meV per atom above another structure of this formula, one from the Materials Project in space group I4/m too, with much the same sites but 8% larger in volume."]}, "run_times": {"this_property": ["Choice of a supercell: 3 s on 16 vCPUs (AMD EPYC).", "r²SCAN single point (9 atoms, 768 k-points): 9 s on 16 vCPUs (AMD EPYC).", "r²SCAN single point, 12 runs: from 11 s (9 atoms, 768 k-points) to 3.9 min (54 atoms, 128 k-points) on 16 vCPUs (AMD EPYC), summing to 22 min.", "r²SCAN relaxation in a fixed cell, 10 runs (54 atoms, 3×3×3 k-mesh): from 37 s (8 steps) to 3.6 min (11 steps) on 16 vCPUs (AMD EPYC), summing to 20 min.", "Together these used 11 vCPU-hours.", "Its runs, timed or not, include those on the perfect crystal, but not any shared ones behind its elements' energies and its competing phases."]}}